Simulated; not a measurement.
{"step": "MoO2Br2* + SiCl3* → MoO2Br* + SiBrCl3*", "face": "hexagonal MoSi₂(10-11)", "about": "Part of a network of reactions for the thermal atomic layer deposition of MoSi2 on itself. The slab was cut from the crystal at rev-vdW-DF2's lattice (a = 4.612, c = 6.600 Å), and is 6.8 Å thick, with its lowest 45% of atoms held and Si outermost. In rev-vdW-DF2 it had the lowest surface energy, by only 0.7%, of 24 endings of 6 low-index faces that aren't polar, each in its smallest cell, at chemical potentials midway between those of the film's equilibria with its two neighbouring solids. In rev-vdW-DF2's tests of this slab with Cl, CO and an adatom, a finer k-mesh than the energies' moved an energy of adsorption by up to 0.02 eV (1.5%), a wider cell (where the site was the same) by 0.02 eV (1.3%), and more held layers by 0.03 eV (2.0%), where the percentages are of those energies' mean size. The solid MoSi2 of a cycle's reactions is the usual form, against which this one's static energy is +0.028 eV an atom in rev-vdW-DF2. The film is taken to be this form of the crystal, though it may grow in another, or be amorphous.", "method": "Plane-wave PAW DFT in our DFT code. rev-vdW-DF2 made the structures and vibrations, from starts that learned potentials proposed, and r²SCAN+rVV10, optB88-vdW and RPBE are single points on those structures. optB88-vdW is close kin to rev-vdW-DF2, so their agreement shows little, and RPBE has no dispersion, so it binds large fragments too weakly. A star marks what is adsorbed. Each fragment is alone in its cell on a clean face, where a film that grows is crowded and rough. Energies are electronic, with no zero-point energy unless they say so. The slab is Mo18Si42, with its lowest 27 atoms held, in a cell of 1.07 nm² by 25 Å, with a dipole correction. Its k-mesh is 2×2 shifted for structures and 3×3 for energies, which are extrapolated from a Gaussian smearing of 0.2 eV. Each energy had a search for lower electronic states. rev-vdW-DF2's also tested for a magnet, and the other methods have spin only where it found one. Wavenumbers are with the slab held still, so by the reduced mass the stretch of a bond to one of its atoms is too low, by up to about half where that atom is much the lighter. Reactants and products are each at their lowest found, and apart, from runs that aren't among those timed here. For a metal complex that any cycle doses, a whole silane, H2, O2, O3 and N2O, that is only among the forms in which it lands from the gas. Atoms count as bonded within 1.22 times the sum of their covalent radii plus 0.1 Å, and hollows of different stacking aren't told apart.", "search": "The learned potential PET-MAD began 18 scans and 40 guesses with the bonds half made, and refined the lowest, which it also tried at 24 other places. Another learned potential climbed from 32 copies of the lowest tops. DFT tried 3 of the lowest paths, and a lower one may exist. Moves between sites and conformers are taken to be faster than the step. One calculator jumped between all these structures, which is the likely cause of any warning on its trajectory's energy.", "known_errors": ["Against 15 barriers of small molecules on Ru, Rh, Ir and NiAl, derived from measurements (three are those of functionals that match molecular beams, one of them RPBE), the mean absolute error was 0.41 eV (46% of the mean size) in rev-vdW-DF2, 0.50 (55%) in r²SCAN+rVV10, 0.35 (39%) in optB88-vdW and 0.16 (18%) in RPBE. On average rev-vdW-DF2 put the 7 from the gas 0.56 eV (77%) too low, the 5 splittings on the surface 0.29 eV (31%) too low and the 3 recombinations 0.28 eV (22%) too high. In rev-vdW-DF2, 29 differences between them of over 0.2 eV (0.87 on average) were 58% off, and 86% had the right sign. So rev-vdW-DF2 missed our pass mark (0.2 eV and 25%, with differences under 50% off and 85% right in sign). RPBE met it. Trends between faces are barely tested. No measured case had a halogen, a precursor or a large ligand, or was on Mo or a silicide.", "In all 26 whole reactions that were checked against tabulated enthalpies (of metal halides, carbonyls and RuO₄), all four methods put the way from the gaseous precursor to the film too far uphill, by a mean 1.6 to 1.9 eV a molecule (47% to 57% of the mean size). Their spread doesn't show this error, and how it's shared among the steps is unknown.", "A random 162 steps were searched again on PET-MAD alone, about three times as hard and from another seed. In rev-vdW-DF2 its top was over 0.1 eV lower (about 14% of a typical barrier) in 24, and that much higher in 11. Only 10 of the lower ones were converged saddles that lead to the products, and those were at most 0.5 eV lower.", "As a test of the program alone, VASP made r²SCAN+rVV10 single points on the same structures for 1099 steps of smaller fragments without spin. Its barriers differed from our DFT code's by a mean 0.004 eV (0.6% of their mean size), and by at most 0.03."], "outcome": "The top is a saddle that was converged on DFT's forces, with a negative curvature along its mode. DFT relaxations from its two sides gave the structures before and after it. Those could stop at 0.05 eV/Å, so either may be a shelf and no true minimum.", "reaction_energy_eV": {"rev-vdW-DF2": 0.42, "r²SCAN+rVV10": 0.45, "optB88-vdW": 0.37, "RPBE": -0.04, "range": "0.49 eV, 153% of their mean size (0.08 eV without RPBE)", "signs": "differ, but only by RPBE's"}, "in_rev-vdW-DF2": {"apart": {"MoO2Br2*": "Mo to 2 Mo and 3 Si; Br to 1 Si; O to 1 Mo and 1 Si; O to 1 Si", "SiCl3*": "Si to 1 Si", "MoO2Br*": "Mo to 2 Mo and 3 Si; O to 1 Si; O to 1 Mo and 1 Si", "SiBrCl3*": "no bond to the slab"}, "along_the_path": {"before": {"eV_against_the_top_on_the_structures_mesh": -0.88, "parting_Mo1–Br3_Å": 2.74, "forming_Br3–Si7_Å": 3.62, "bonded": "Mo to 2 Mo and 3 Si; Br to 1 Si; O to 1 Mo and 1 Si; O to 1 Si; Si to 1 Si"}, "top": {"eV_against_the_top_on_the_structures_mesh": 0.0, "parting_Mo1–Br3_Å": 2.69, "forming_Br3–Si7_Å": 2.74, "bonded": "Mo to 2 Mo and 3 Si; O to 1 Mo and 1 Si; O to 1 Si; Cl to 1 Mo; Si to 1 Si"}, "after": {"eV_against_the_top_on_the_structures_mesh": -1.24, "parting_Mo1–Br3_Å": 4.71, "forming_Br3–Si7_Å": 2.23, "bonded": "Mo to 2 Mo and 3 Si; O to 1 Mo and 1 Si; O to 1 Si; Cl to 1 Mo and 1 Si; Si to 1 Si"}}, "at_the_top": {"bonds_to_the_slab_Å": {"Mo1–Si(s)": [2.53, 2.54, 3.11], "Mo1–Mo(s)": [2.99, 3.16], "O4–Si(s)": [1.71], "O4–Mo(s)": [2.18], "O5–Si(s)": [1.67], "Cl6–Mo(s)": [2.66], "Si7–Si(s)": [2.37]}, "own_bonds_Å": {"Mo1–Br2": 2.54, "Mo1–Br3": 2.69, "Mo1–O4": 2.09, "Mo1–O5": 1.95, "Br3–Si7": 2.74, "Cl6–Si7": 2.38, "Si7–Cl8": 2.07, "Si7–Cl9": 2.05}, "bader_charge_e": -2.46, "bader_charges_e": {"Mo1": 1.34, "Br2": -0.44, "Br3": -0.44, "O4": -1.36, "O5": -1.3, "Cl6": -0.64, "Si7": 1.8, "Cl8": -0.72, "Cl9": -0.7}, "work_function_eV": {"clean": 5.07, "with_it": 5.42}, "d_band_centre_of_the_bonded_atoms_when_clean_eV": -0.16, "largest_move_of_a_slab_atom_Å": 1.27, "wavenumbers_cm-1": "88i 38 41 43 61 85 95 96 105 108 116 139 152 173 181 194 211 235 241 258 318 397 477 504 558 574 620", "structure_Å": "Mo1 0.00 0.00 1.04; Br2 0.67 1.98 2.47; Br3 1.18 -1.43 2.99; O4 -1.79 0.97 0.58; O5 -1.16 -1.57 0.97; Cl6 5.81 -2.49 1.22; Si7 3.78 -2.04 2.39; Cl8 4.24 -0.04 2.65; Cl9 4.17 -3.12 4.09; Mo(s) 0.30 -0.81 -1.82; Mo(s) -1.03 2.01 -1.17; Si(s) 1.40 1.38 -0.58; Si(s) -1.73 -2.07 -0.51; Si(s) 2.02 -1.05 -0.07; Si(s) -3.37 0.57 0.07; Mo(s) 6.23 -1.41 -1.18; Si(s) 3.03 -3.14 0.43"}}, "notes": ["SiBrCl3* is taken as it lands from the gas, with no full bond from its Si to the slab. A form with one may be much lower, and may be the one in which it lands on another face.", "Past the top further bonds part, to give MoO2Br* + SiBrCl2* + Cl*, so the path doesn't end at the equation's products, and any backward rate follows only from detailed balance."], "notes_on_the_results": {"doubts": ["The top moves an atom of the slab by 1.27 Å, so it doesn't simply lie on the face as that was cut."]}, "run_times": ["a search for a fragment's poses with the learned potential PET-MAD (65 atoms): 764 s on 16 vCPUs (Intel Xeon).", "a search for a step's saddles with the learned potential PET-MAD (69 atoms): 1,576 s on 16 vCPUs (Intel Xeon).", "rev-vdW-DF2 search for a saddle and its ends in our DFT code, with the learned potential PET-MAD choosing the steps, 2 runs (69 atoms): 692 to 5,682 s each on 16 vCPUs (AMD EPYC, Intel Xeon).", "rev-vdW-DF2 relaxation of a slab in our DFT code (60 atoms): 35 s on 16 vCPUs (Intel Xeon).", "rev-vdW-DF2 single point on a slab in our DFT code, with a search for lower electronic states, 3 runs (60 to 69 atoms): 21 to 309 s each on 16 vCPUs (AMD EPYC, Intel Xeon).", "r²SCAN+rVV10 single point on a slab in our DFT code, with a search for lower electronic states, 2 runs (60 to 69 atoms): 83 to 94 s each on 16 vCPUs (AMD EPYC, Intel Xeon).", "optB88-vdW single point on a slab in our DFT code, with a search for lower electronic states, 2 runs (60 to 69 atoms): 37 to 38 s each on 16 vCPUs (AMD EPYC, Intel Xeon).", "RPBE single point on a slab in our DFT code, with a search for lower electronic states, 2 runs (60 to 69 atoms): 18 to 33 s each on 16 vCPUs (AMD EPYC, Intel Xeon).", "searches for saddles and their ends with a learned potential, and not DFT (69 atoms): 29 s on one shared H100.", "rev-vdW-DF2 force constants of an adsorbate by finite differences in our DFT code, 2 runs (69 atoms): 340 to 777 s each on 16 vCPUs (AMD EPYC, Intel Xeon)."]}